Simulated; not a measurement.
{"formula": "Tl2YGaI6", "space_group": "R3", "property": "orbital make-up of the electronic states", "method": {"name": "r²SCAN+rVV10, with Löwdin's projections of the states", "program": "our DFT code", "known_error": "In our tests on 61 crystals, our DFT code and VASP agreed within 0.05 eV on a centre and 1 point on a share nine times in ten, but another choice of orbitals often changes a share by 10 to 60% of itself, and typically moves a centre by 0.1 eV, or by 0.3 for an early metal's d and 0.7 for a metal's p."}, "notes": ["Our DFT code projects the states on free atoms' orbitals, made orthogonal by Löwdin's method, and our own script averages over energy, so counts and shares are approximate.", "A shell's centre is the mean energy of the middle 80% of its filled states, over all its element's atoms, and its marks are the means around their 10% and 90% points. Its count includes its share of the bonds, so a formally empty shell has one too.", "Energies are from the valence-band top, and states are counted down to −17 eV. A shell may have gaps between its marks, so its centre is a mean and needn't be a level. Weight in a distant band can pull a mark far out, and the centre too.", "The shares of the highest filled and the lowest empty state are means over any states that are degenerate with them. Those within 0.3 eV can differ, since a flatter band nearby can outweigh that state.", "The rest of the states lies in shells that aren't named, such as most elements' outer s, or in no orbital, as between the atoms. Most metals' empty p shells aren't projected on, so their neighbours' counts and shares take in part of that weight.", "The d shell of Y is wide enough to take in part of the neighbours' states, so its weight in the filled states can be too high.", "These states are calculated without spin–orbit coupling, which would split I 5p and Tl 6p.", "The remaining notes are on the crystal's structure and ground state.", "The gap of a halide in r²SCAN+rVV10 is typically 25 to 35% too narrow, by our tests.", "With spin–orbit coupling a gap in r²SCAN+rVV10 is usually too narrow, so it needn't be nearer the real one than the gap without."], "structure": {"cell": {"a": 8.44, "c": 20.634}, "sites": [["Tl", "3a", 0, 0, 0], ["Tl", "3a", 0, 0, 0.4861], ["Y", "3a", 0, 0, 0.6996], ["Ga", "3a", 0, 0, 0.2054], ["I", "9b", 0.01, 0.405, 0.4469], ["I", "9b", 0.0682, 0.709, 0.2786]], "relaxed_in": "r²SCAN+rVV10", "starting_structure": "a calculated one from the Alexandria database"}, "values": {"filled_shells": {"Tl 6s": {"electrons_per_atom": 2.0, "centre_eV": -4.35, "lower_mark_eV": -5.2, "upper_mark_eV": -0.9}, "Tl 6p": {"electrons_per_atom": 0.9, "centre_eV": null, "lower_mark_eV": null, "upper_mark_eV": -1.4}, "Y 4d": {"electrons_per_atom": 1.8, "centre_eV": null, "lower_mark_eV": null, "upper_mark_eV": -1.1}, "Ga 4s": {"electrons_per_atom": 1.9, "centre_eV": -3.38, "lower_mark_eV": -5.2, "upper_mark_eV": -0.2}, "Ga 4p": {"electrons_per_atom": 1.1, "centre_eV": null, "lower_mark_eV": null, "upper_mark_eV": -1.6}, "I 5p": {"electrons_per_atom": 5.3, "centre_eV": -1.92, "lower_mark_eV": -3.5, "upper_mark_eV": -0.9}}, "shares_within_0.3_eV_of_the_valence_band_top_percent": {"I 5p": 63, "Ga 4s": 28, "Y 4d": 2, "Tl 6s": 2, "Tl 6p": 1, "the rest": 3}, "shares_within_0.3_eV_of_the_conduction_band_bottom_percent": {"Y 4d": 64, "Ga 4p": 12, "Tl 6p": 11, "I 5p": 6, "the rest": 6}, "shares_of_the_highest_filled_state_percent": {"I 5p": 62, "Ga 4s": 30, "Tl 6s": 4, "Tl 6p": 1, "the rest": 2}, "shares_of_the_lowest_empty_state_percent": {"Y 4d": 64, "Ga 4p": 21, "Tl 6p": 7, "I 5p": 2, "the rest": 7}}, "ground_state": {"method": "r²SCAN+rVV10", "program": "our DFT code", "energy_above_hull_meV_per_atom": 77, "magnetic_order": "none"}, "notes_on_the_results": {"notes": ["Part of Tl 6p lies far down, among the s bands, which pull its lower mark down to −12.2 eV, and can pull its centre too, which comes out at −3.63 eV, so neither is given as a value.", "Part of Y 4d lies far down, among the s bands, which pull its lower mark down to −10.4 eV, and can pull its centre too, which comes out at −2.93 eV, so neither is given as a value.", "Part of Ga 4p lies far down, among the s bands, which pull its lower mark down to −12.2 eV, and can pull its centre too, which comes out at −4.19 eV, so neither is given as a value."]}, "run_times": {"this_property": ["Our DFT code, r²SCAN+rVV10 single point with density of states (10 atoms, 4×4×4 k-mesh, 8×8×8 k-mesh for the density of states): 79 s on 16 vCPUs (Intel Xeon)."]}}